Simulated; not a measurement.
{"material": "TiAl(101) on Ta-ended TaN(10−12) (tungsten carbide structure)", "family": "metal films on ceramics with which they would react", "design": {"metal": "TiAl(101)", "substrate": "theta-TaN(10-12):Ta"}, "interface": "TiAl(101) on Ta-ended TaN(10−12) (tungsten carbide structure)", "metal_structure": "L1₀", "model": "A clean film on a clean face, at 0 K. It is strained to a common cell with at least six of its atoms to a layer, and never to a smaller one or a multiple of that, even where the two lattices match, so it usually meets the face at many different sites. The work of adhesion is the work to part them, or twice the metal's surface energy if that is less. The contact angle follows from it by the Young–Dupré equation.", "method": "r²SCAN+rVV10 with PAW at 450 eV, in the DFT code. The learned potential PET-MAD searched for the face's reconstruction and the film's placing, and DFT relaxed the lowest that it found, with the ceramic's lower half held and the film's outer layers rigid. There is no dipole correction. Each material's crystal and surface energy, and an insulator's band edges, were calculated once beforehand, and aren't among this design's timed runs.", "check_against_measurements": {"summary": "This method failed its check. On 45 pairs that would react, changes in the work of adhesion were 1.3 J/m² from those of liquid drops, mostly read at second hand, where 0.45 was allowed and predicting none gives 0.94. Under half of the large changes had the right sign. The drops' works were divided by 0.78, for temperature. A real drop lies on the products of its reaction, while this film lies on the unreacted crystal. The angle was not scored, and the height and any barrier are unchecked.", "properties": {}}, "warnings": ["This face's ending names its highest atoms, or an ionic crystal's highest cation, which needn't make up its whole outer plane.", "The film is perfectly ordered, and none of its elements is let gather at a face. Its contact angle is only formal."], "work_of_adhesion_J_per_m2": 3.37, "work_to_part_J_per_m2": 3.37, "work_to_part_before_sides_relax_J_per_m2": 4.49, "work_to_part_by_PET_MAD_J_per_m2": 3.43, "given_back_as_sides_relax_J_per_m2": {"film": 0.93, "ceramic": 0.19}, "contact_angle_degrees": 50, "metal_surface_energy_J_per_m2": 2.05, "ceramic_surface_energy_mean_of_both_faces_J_per_m2": 3.75, "first_layer_above_highest_ceramic_atom_angstrom": 1.91, "first_layer_to_nearest_ceramic_atom": {"Al–N": {"least_angstrom": 3.13, "mean_angstrom": 3.55, "film_atoms": 6, "film_atoms_near_the_least": 2, "near_means_within_angstrom": 0.35}, "Al–Ta": {"least_angstrom": 2.63, "mean_angstrom": 2.77, "film_atoms": 6, "film_atoms_near_the_least": 6, "near_means_within_angstrom": 0.35}, "Ti–N": {"least_angstrom": 2.26, "mean_angstrom": 3.01, "film_atoms": 6, "film_atoms_near_the_least": 3, "near_means_within_angstrom": 0.35}, "Ti–Ta": {"least_angstrom": 2.58, "mean_angstrom": 2.75, "film_atoms": 6, "film_atoms_near_the_least": 5, "near_means_within_angstrom": 0.35}}, "in_the_top_angstrom_of_a_cell_of_the_bare_face": "1 Ta and 1 N", "area_angstrom2": 85.5, "film_principal_strains": [0.0397, -0.0101], "angle_as_laid_between_film_shortest_in_plane_bond_and_face_shortest_repeat_degrees": 90.0, "k_mesh": [4, 2, 1], "crystals": ["TaN is indexed in P-6m2, with a = 2.930 Å, c = 2.880 Å, as DFT relaxed it. It started from the Crystallography Open Database's entry 1538016, which PET-MAD relaxed first.", "TiAl is indexed in P4/mmm, with a = 2.806 Å, c = 4.057 Å, as DFT relaxed it. It started from the Materials Project's entry mp-1953, which PET-MAD relaxed first."], "structure_relaxed_by_PET_MAD": {"cell_angstrom": [[-5.214, 2.618, 0.0], [-6.573, -13.091, 0.0], [0.0, 0.0, 28.307]], "elements": ["N", "N", "N", "N", "N", "Ta", "Ta", "Ta", "Ta", "Ta", "N", "N", "N", "N", "N", "Ta", "Ta", "Ta", "Ta", "Ta", "N", "N", "N", "N", "N", "Ta", "Ta", "Ta", "Ta", "Ta", "N", "N", "N", "N", "N", "Ta", "Ta", "Ta", "Ta", "Ta", "N", "N", "N", "N", "N", "Ta", "Ta", "Ta", "Ta", "Ta", "N", "N", "N", "N", "N", "Ta", "Ta", "Ta", "Ta", "Ta", "N", "N", "N", "N", "N", "Ta", "Ta", "Ta", "Ta", "Ta", "Ti", "Ti", "Ti", "Ti", "Ti", "Ti", "Al", "Al", "Al", "Al", "Al", "Al", "Ti", "Ti", "Ti", "Ti", "Ti", "Ti", "Al", "Al", "Al", "Al", "Al", "Al", "Ti", "Ti", "Ti", "Ti", "Ti", "Ti", "Al", "Al", "Al", "Al", "Al", "Al", "Ti", "Ti", "Ti", "Ti", "Ti", "Ti", "Al", "Al", "Al", "Al", "Al", "Al"], "positions_angstrom": [[-5.092, -8.918, 5.5], [-3.777, -6.3, 5.5], [-2.462, -3.681, 5.5], [-1.148, -1.063, 5.5], [-6.406, -11.536, 5.5], [-6.61, -9.795, 6.269], [-5.296, -7.176, 6.269], [-3.981, -4.558, 6.269], [-2.666, -1.94, 6.269], [-1.351, 0.678, 6.269], [-7.166, -6.237, 6.782], [-5.852, -3.619, 6.782], [-4.537, -1.0, 6.782], [-3.222, 1.618, 6.782], [-8.481, -8.855, 6.782], [-9.085, -6.913, 7.394], [-7.77, -4.294, 7.394], [-6.456, -1.676, 7.394], [-5.141, 0.942, 7.394], [-10.4, -9.531, 7.394], [-5.872, -8.526, 8.01], [-4.557, -5.908, 8.01], [-3.243, -3.289, 8.01], [-1.928, -0.671, 8.01], [-7.187, -11.144, 8.01], [-7.811, -9.192, 8.775], [-6.497, -6.573, 8.775], [-5.182, -3.955, 8.775], [-3.867, -1.337, 8.775], [-2.552, 1.282, 8.775], [-8.435, -5.6, 9.154], [-7.12, -2.982, 9.154], [-5.805, -0.364, 9.154], [-4.491, 2.255, 9.154], [-9.749, -8.218, 9.154], [-5.158, -8.887, 10.024], [-3.856, -6.264, 10.01], [-2.533, -3.645, 9.996], [-1.223, -1.021, 10.007], [-6.47, -11.5, 10.021], [-7.114, -7.912, 10.485], [-5.804, -5.286, 10.458], [-4.494, -2.662, 10.446], [-3.173, -0.045, 10.454], [-8.421, -10.517, 10.483], [-9.029, -8.579, 11.316], [-7.748, -5.946, 11.285], [-6.439, -3.33, 11.257], [-5.12, -0.703, 11.258], [-3.804, 1.909, 11.279], [-4.491, -7.585, 11.672], [-3.169, -4.959, 11.639], [-1.861, -2.349, 11.64], [-7.116, -12.814, 11.66], [-5.738, -10.23, 11.711], [-6.406, -8.264, 12.586], [-5.153, -5.592, 12.573], [-3.806, -3.008, 12.505], [-2.536, -0.382, 12.567], [-7.718, -10.872, 12.579], [-8.276, -7.259, 12.98], [-7.051, -4.641, 12.802], [-5.666, -2.068, 12.931], [-4.432, 0.568, 12.804], [-9.642, -9.98, 12.976], [-10.221, -7.99, 13.819], [-8.95, -5.181, 13.777], [-7.647, -2.647, 13.721], [-6.391, -0.129, 13.731], [-11.689, -10.662, 13.748], [-9.715, -5.799, 16.167], [-7.429, -1.191, 16.047], [-11.695, -9.727, 16.168], [-12.494, -4.416, 15.022], [-10.168, 0.175, 15.134], [-14.427, -8.333, 15.038], [-9.785, -2.884, 15.609], [-7.414, 1.789, 15.595], [-12.074, -7.045, 15.705], [-7.231, -4.174, 15.918], [-4.914, 0.492, 15.916], [-9.267, -8.468, 16.21], [-8.103, -2.671, 18.212], [-5.911, 1.725, 18.254], [-10.289, -7.048, 18.312], [-10.645, -1.295, 18.055], [-8.451, 3.059, 18.09], [-12.782, -5.674, 18.181], [-10.504, -4.12, 18.165], [-8.328, 0.249, 18.151], [-12.743, -8.476, 18.232], [-7.829, -5.505, 18.206], [-5.633, -1.116, 18.157], [-10.004, -9.896, 18.27], [-8.793, -4.071, 20.499], [-6.602, 0.293, 20.499], [-10.984, -8.435, 20.499], [-11.4, -2.762, 20.499], [-9.209, 1.602, 20.499], [-13.592, -7.126, 20.499], [-11.192, -5.598, 20.499], [-9.001, -1.234, 20.499], [-13.384, -9.962, 20.499], [-8.585, -6.907, 20.499], [-6.394, -2.544, 20.499], [-10.776, -11.271, 20.499], [-9.502, -5.483, 22.806], [-7.311, -1.119, 22.806], [-11.693, -9.847, 22.806], [-12.11, -4.174, 22.806], [-9.918, 0.19, 22.806], [-14.301, -8.538, 22.806], [-9.71, -2.647, 22.806], [-7.519, 1.717, 22.806], [-11.902, -7.01, 22.806], [-7.103, -3.956, 22.806], [-4.912, 0.408, 22.806], [-9.294, -8.32, 22.806]]}, "structure_relaxed_by_DFT": {"cell_angstrom": [[-5.214, 2.618, 0.0], [-6.573, -13.091, 0.0], [0.0, 0.0, 28.307]], "elements": ["N", "N", "N", "N", "N", "Ta", "Ta", "Ta", "Ta", "Ta", "N", "N", "N", "N", "N", "Ta", "Ta", "Ta", "Ta", "Ta", "N", "N", "N", "N", "N", "Ta", "Ta", "Ta", "Ta", "Ta", "N", "N", "N", "N", "N", "Ta", "Ta", "Ta", "Ta", "Ta", "N", "N", "N", "N", "N", "Ta", "Ta", "Ta", "Ta", "Ta", "N", "N", "N", "N", "N", "Ta", "Ta", "Ta", "Ta", "Ta", "N", "N", "N", "N", "N", "Ta", "Ta", "Ta", "Ta", "Ta", "Ti", "Ti", "Ti", "Ti", "Ti", "Ti", "Al", "Al", "Al", "Al", "Al", "Al", "Ti", "Ti", "Ti", "Ti", "Ti", "Ti", "Al", "Al", "Al", "Al", "Al", "Al", "Ti", "Ti", "Ti", "Ti", "Ti", "Ti", "Al", "Al", "Al", "Al", "Al", "Al", "Ti", "Ti", "Ti", "Ti", "Ti", "Ti", "Al", "Al", "Al", "Al", "Al", "Al"], "positions_angstrom": [[-5.092, -8.918, 5.5], [-3.777, -6.3, 5.5], [-2.462, -3.681, 5.5], [-1.148, -1.063, 5.5], [-6.406, -11.536, 5.5], [-6.61, -9.795, 6.269], [-5.296, -7.176, 6.269], [-3.981, -4.558, 6.269], [-2.666, -1.94, 6.269], [-1.351, 0.678, 6.269], [-7.166, -6.237, 6.782], [-5.852, -3.619, 6.782], [-4.537, -1.0, 6.782], [-3.222, 1.618, 6.782], [-8.481, -8.855, 6.782], [-9.085, -6.913, 7.394], [-7.77, -4.294, 7.394], [-6.456, -1.676, 7.394], [-5.141, 0.942, 7.394], [-10.4, -9.531, 7.394], [-5.872, -8.526, 8.01], [-4.557, -5.908, 8.01], [-3.243, -3.289, 8.01], [-1.928, -0.671, 8.01], [-7.187, -11.144, 8.01], [-7.811, -9.192, 8.775], [-6.497, -6.573, 8.775], [-5.182, -3.955, 8.775], [-3.867, -1.337, 8.775], [-2.552, 1.282, 8.775], [-8.435, -5.6, 9.154], [-7.12, -2.982, 9.154], [-5.805, -0.364, 9.154], [-4.491, 2.255, 9.154], [-9.749, -8.218, 9.154], [-5.147, -8.894, 10.003], [-3.847, -6.267, 9.996], [-2.527, -3.65, 9.991], [-1.217, -1.028, 9.993], [-6.458, -11.506, 10.0], [-7.106, -7.913, 10.457], [-5.798, -5.286, 10.447], [-4.477, -2.67, 10.439], [-3.171, -0.048, 10.443], [-8.416, -10.522, 10.456], [-9.024, -8.581, 11.3], [-7.739, -5.955, 11.258], [-6.429, -3.33, 11.246], [-5.115, -0.713, 11.246], [-3.792, 1.907, 11.256], [-4.491, -7.578, 11.648], [-3.172, -4.962, 11.646], [-1.861, -2.347, 11.644], [-7.128, -12.818, 11.636], [-5.74, -10.23, 11.699], [-6.392, -8.26, 12.539], [-5.154, -5.604, 12.546], [-3.798, -3.014, 12.51], [-2.531, -0.378, 12.538], [-7.716, -10.884, 12.532], [-8.281, -7.262, 12.973], [-7.059, -4.643, 12.787], [-5.667, -2.071, 12.958], [-4.439, 0.574, 12.788], [-9.645, -9.974, 12.971], [-10.247, -7.979, 13.772], [-8.954, -5.183, 13.73], [-7.646, -2.65, 13.705], [-6.392, -0.12, 13.704], [-11.701, -10.646, 13.706], [-9.759, -5.824, 16.095], [-7.448, -1.155, 16.013], [-11.707, -9.698, 16.114], [-12.48, -4.393, 14.975], [-10.238, 0.184, 15.22], [-14.471, -8.386, 14.971], [-9.798, -2.876, 15.579], [-7.438, 1.781, 15.587], [-12.131, -7.054, 15.681], [-7.227, -4.201, 15.878], [-4.92, 0.492, 15.896], [-9.252, -8.506, 16.148], [-8.112, -2.664, 18.138], [-5.928, 1.726, 18.184], [-10.3, -7.057, 18.222], [-10.646, -1.275, 17.986], [-8.455, 3.086, 18.034], [-12.776, -5.621, 18.136], [-10.504, -4.103, 18.084], [-8.359, 0.291, 18.085], [-12.763, -8.44, 18.156], [-7.842, -5.478, 18.128], [-5.619, -1.089, 18.08], [-10.007, -9.872, 18.207], [-8.8, -4.061, 20.409], [-6.609, 0.302, 20.409], [-10.991, -8.425, 20.409], [-11.407, -2.752, 20.409], [-9.216, 1.612, 20.409], [-13.598, -7.116, 20.409], [-11.199, -5.588, 20.409], [-9.008, -1.225, 20.409], [-13.39, -9.952, 20.409], [-8.592, -6.898, 20.409], [-6.401, -2.534, 20.409], [-10.783, -11.262, 20.409], [-9.509, -5.474, 22.717], [-7.318, -1.11, 22.717], [-11.7, -9.837, 22.717], [-12.116, -4.164, 22.717], [-9.925, 0.2, 22.717], [-14.307, -8.528, 22.717], [-9.717, -2.637, 22.717], [-7.526, 1.727, 22.717], [-11.908, -7.001, 22.717], [-7.11, -3.946, 22.717], [-4.919, 0.418, 22.717], [-9.301, -8.31, 22.717]]}, "notes_on_the_results": {"warnings": ["By PET-MAD's energies of known phases, these two would react, by 0.22 eV an atom. This is their contact before any new phase has grown."]}, "run_times": ["search of a film's placings with PET-MAD (118 atoms): 111 s on 16 vCPUs (AMD EPYC).", "r²SCAN+rVV10 relaxation of a slab, 5 runs (48 to 118 atoms): 66 to 324 s each on 16 vCPUs (Intel Xeon)."]}